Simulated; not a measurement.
{"formula": "V15Mo", "space_group": "Cmmm", "property": "electric field gradients and quadrupole couplings", "method": {"name": "r²SCAN", "program": "dft", "known_error": "In our tests on 74 crystals, none a known magnet or with a U, 83 quadrupole couplings lay typically 10% from the measured ones, but small ones can be far off, and in four salts with nearly degenerate d orbitals Fe's Mössbauer splittings were mostly 1.6 to 3 times too large."}, "notes": ["The gradients are for atoms at rest. Vzz is the tensor's principal value of largest size. A coupling is the size of eQVzz/h, for the isotope's tabulated quadrupole moment Q (Stone, IAEA, INDC(NDS)-0833, 2021). A site's number counts its element's sites in the structure's order."], "caution": "Some of these results are doubtful; see the notes after them.", "structure": {"cell": {"a": 6.012, "b": 8.506, "c": 8.47}, "sites": [["V", "2a", 0, 0, 0], ["V", "2b", 0.5, 0, 0], ["V", "2c", 0.5, 0, 0.5], ["V", "4e", 0.25, 0.25, 0], ["V", "4f", 0.25, 0.25, 0.5], ["V", "8n", 0, 0.2535, 0.2465], ["V", "8o", 0.2498, 0, 0.2508], ["Mo", "2d", 0, 0, 0.5]], "relaxed_in": "r²SCAN", "starting_structure": "a guess, made by putting other elements into another crystal's structure, and relaxing or resizing it with learned potentials"}, "values": {"sites": {"V1": {"Vzz_1e21_V_per_m2": 0.26, "asymmetry": 0.17, "Vzz_axis": "along c", "isotope": "51V", "quadrupole_coupling_size_MHz": 0.331, "highest_NQR_line_MHz": 0.071}, "V2": {"Vzz_1e21_V_per_m2": 0.25, "asymmetry": 0.08, "Vzz_axis": "along a", "isotope": "51V", "quadrupole_coupling_size_MHz": 0.314, "highest_NQR_line_MHz": 0.067}, "V3": {"Vzz_1e21_V_per_m2": 0.22, "asymmetry": 0.45, "Vzz_axis": "along b", "isotope": "51V", "quadrupole_coupling_size_MHz": 0.279, "highest_NQR_line_MHz": 0.058}, "V4": {"Vzz_1e21_V_per_m2": -0.47, "asymmetry": 0.11, "Vzz_axis": "at 59° to its shortest bond (to V)", "isotope": "51V", "quadrupole_coupling_size_MHz": 0.597, "highest_NQR_line_MHz": 0.128}, "V5": {"Vzz_1e21_V_per_m2": -0.55, "asymmetry": 0.15, "Vzz_axis": "at 31° to its shortest bond (to Mo)", "isotope": "51V", "quadrupole_coupling_size_MHz": 0.692, "highest_NQR_line_MHz": 0.148}, "V6": {"Vzz_1e21_V_per_m2": 0.42, "asymmetry": 0.81, "Vzz_axis": "at 15° to its shortest bond (to V)", "isotope": "51V", "quadrupole_coupling_size_MHz": 0.533, "highest_NQR_line_MHz": 0.106}, "V7": {"Vzz_1e21_V_per_m2": -0.59, "asymmetry": 0.01, "isotope": "51V", "quadrupole_coupling_size_MHz": 0.744, "highest_NQR_line_MHz": 0.159}, "Mo": {"Vzz_1e21_V_per_m2": -0.75, "asymmetry": 0.68, "isotope": "95Mo", "quadrupole_coupling_size_MHz": 0.397, "highest_NQR_line_MHz": 0.111}}}, "ground_state": {"method": "r²SCAN", "program": "dft", "energy_above_hull_meV_per_atom": 14, "magnetic_order": "antiferromagnetic"}, "notes_on_the_results": {"notes": ["At V1, a coarser mesh of k-points changes the gradient by 10%.", "At V3, a coarser mesh of k-points changes the gradient by 18%.", "At V4, a coarser mesh of k-points changes the gradient by 11%.", "At V5, a coarser mesh of k-points changes the gradient by 12%.", "At V6, a coarser mesh of k-points changes the gradient by 17%.", "At V7, a coarser mesh of k-points changes the gradient by 7%.", "By Löwdin's projections, V4's d orbitals hold 4.03 electrons, and dxy + dx²−y² − (dxz + dyz)/2 − dz² is +0.01, with z along the axis of Vzz; V5's d orbitals hold 4.00 electrons, and dxy + dx²−y² − (dxz + dyz)/2 − dz² is −0.01, with z along the axis of Vzz; V7's d orbitals hold 4.01 electrons, and dxy + dx²−y² − (dxz + dyz)/2 − dz² is −0.01, with z along the axis of Vzz. These counts move charge from anions to cations, so they compare only between sites with like neighbours, and to about 0.03 electron. A positive imbalance makes Vzz more positive, but uneven p orbitals, which aren't counted, often outweigh it.", "At Mo, a coarser mesh of k-points may change the gradient by up to a quarter, or by 0.04 × 10²¹ V/m² where it is small.", "The gradients are those of the magnetic state, whose order, uneven filling of the orbitals or slight distortion can give a site a gradient or an asymmetry that the structure's symmetry forbids. Where it makes a site's atoms differ, the largest is given. Vzz runs from −0.59 to −0.24 at V7. An NQR line leaves out the hyperfine field of that order, which would split it.", "Where the asymmetry is near 1, Vzz's sign and axis say little.", "The remaining notes are on the crystal's structure and ground state.", "DFT often gives a metal weak moments that the real one lacks, so this one's may not be real.", "In its magnetic order, a distortion shifts atoms by up to 0.01 Å, which is averaged out in the structure that is given."]}, "run_times": {"this_property": ["r²SCAN single point with electric field gradients, 2 runs (32 atoms, spin-polarised): 6.7 min (135 k-points) and 9.0 min (243 k-points) on 16 vCPUs (AMD EPYC).", "r²SCAN single point (32 atoms, 512 k-points, spin-polarised): 38 min on 16 vCPUs (AMD EPYC).", "Together these used 14 vCPU-hours."]}}